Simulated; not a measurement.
{"formula": "Pa4TcTe2Se", "space_group": "P2/m", "property": "relaxed structure and formation energy", "method": {"name": "r²SCAN+rVV10", "program": "dft", "known_error": "On compounds of Pa to Cm in our tests, with or without rVV10, it missed over 50 measured formation enthalpies by 0.07 to 0.08 eV per atom and 147 volumes by 2.2% on average. Its competing phases and elements may have used any of our builds. Put on one zero, their energies agreed within 0.13 meV per atom in nine of ten, but about one magnetic run in fifty ended in another state."}, "notes": ["A learned potential took the relaxation's first steps, and DFT finished it. No distortion of lower symmetry was looked for, except any that an order of spins or orbitals brings, so the crystal may be unstable against one.", "The values with spin–orbit coupling rest on a further run, with no atom moved. All the others leave it out. With Pa to Cm we haven't tested the coupling's effect on the formation energy against measurement, and it can differ much between functionals and between programs.", "The hull is built from a list of measured and predicted phases of these elements, in the same method. Most of those were relaxed by a learned potential and then loosely by DFT, which in a few left the potential's cell as it was.", "In our tests the cohesive energies of 22 transition metals missed by 0.4 eV per atom on average, and a compound carries its elements' errors in proportion.", "In our tests the cohesive energies of Th to Cm missed by up to 1 eV per atom.", "The density takes Tc's mass number as 98.", "The states at the Fermi level are averaged over about 0.1 eV.", "A label such as Pa1 counts that element's sites, in the structure's order.", "Our list of phases has no other structure of this formula, so none was compared.", "Few compounds of Pa have been made, so a missing competing phase is likelier than usual.", "DFT can miss strong correlation in the 5f bands of protactinium, so the real states at the Fermi level may be quite different."], "values": {"formation_energy_eV_per_atom": -0.776, "energy_above_hull_meV_per_atom": 59, "cohesive_energy_eV_per_atom": 6.0, "band_gap_eV": 0.0, "states_at_fermi_level_per_eV_per_atom": 1.33, "unenhanced_sommerfeld_coefficient_mJ_per_K2_per_mol_of_atoms": 3.13, "density_g_per_cm3": 10.84, "volume_Å3_per_atom": 25.96, "magnetic_order": "none", "formation_energy_with_spin_orbit_eV_per_atom": -0.801, "band_gap_with_spin_orbit_eV": 0.0, "states_at_fermi_level_with_spin_orbit_per_eV_per_atom": 1.46, "dimensions_of_bonding": 3, "is_polar": false, "nearest_neighbours_Å": {"Pa–Tc": 2.73, "Pa–Se": 2.86, "Pa–Te": 3.08}, "neighbours": {"Pa1": "1 Tc at 2.76 Å, 2 Se at 2.86 Å, 3 Te (2 at 3.08 and 1 at 3.20 Å) and 2 Pa at 3.80 Å", "Pa2": "2 Tc at 2.73 Å, 1 Se at 2.89 Å, 3 Te (1 at 3.09 and 2 at 3.21 Å) and 3 Pa (1 at 3.70 and 2 at 3.80 Å)", "Tc": "6 Pa (4 at 2.73 and 2 at 2.76 Å) [octahedron, angles 85 to 95°]", "Te1": "6 Pa (4 at 3.08 and 2 at 3.09 Å)", "Te2": "6 Pa (2 at 3.20 and 4 at 3.21 Å)", "Se": "6 Pa (4 at 2.86 and 2 at 2.89 Å)"}, "lowest_mixture_of_other_formulas": [{"formula": "Pa7Te12", "space_group": "P-6", "share_of_atoms": 0.396, "formation_energy_eV_per_atom": -1.039, "structure_is_by_analogy": true}, {"formula": "Pa2Tc", "space_group": "C2/m", "share_of_atoms": 0.312, "formation_energy_eV_per_atom": -0.231, "structure_is_by_analogy": true}, {"formula": "PaSe", "space_group": "C2/m", "share_of_atoms": 0.25, "formation_energy_eV_per_atom": -1.358, "structure_is_by_analogy": true}, {"formula": "PaTc", "space_group": "Cmcm", "share_of_atoms": 0.042, "formation_energy_eV_per_atom": -0.292, "structure_is_from": "OQMD"}], "energy_above_that_mixture_meV_per_atom": 59}, "structure": {"cell": {"a": 7.242, "b": 4.012, "c": 7.502, "beta": 107.67}, "sites": [["Pa", "2m", 0.2483, 0, 0.784], ["Pa", "2n", 0.2199, 0.5, 0.2051], ["Tc", "1a", 0, 0, 0], ["Te", "1f", 0, 0.5, 0.5], ["Te", "1g", 0.5, 0, 0.5], ["Se", "1e", 0.5, 0.5, 0]], "relaxed_in": "r²SCAN+rVV10", "before_relaxation": {"source": "a calculated one from the Alexandria database", "space_group": "P2/m", "cell": {"a": 7.27, "b": 4.023, "c": 7.535, "beta": 107.38}, "sites": [["Pa", "2m", 0.2488, 0, 0.7842], ["Pa", "2n", 0.2227, 0.5, 0.2069], ["Tc", "1a", 0, 0, 0], ["Te", "1f", 0, 0.5, 0.5], ["Te", "1g", 0.5, 0, 0.5], ["Se", "1e", 0.5, 0.5, 0]]}}, "notes_on_the_results": {"notes": ["Through its 3 Te and 2 Se, Pa1 shares edges with 8 Pa, and corners with 9 Pa (Pa–Se/Te–Pa 80 to 180°). Through its 3 Te and 1 Se, Pa2 shares edges with 5 Pa, and corners with 10 Pa (Pa–Se/Te–Pa 77 to 180°). That count leaves out Tc.", "The formation energy is relative to tetragonal Pa, hcp Tc, trigonal Te and trigonal Se.", "Technetium and protactinium have no stable isotopes, so this crystal is radioactive.", "No lower state came from starting with parallel or opposed spins. The first, coarse run had moments, which died in the relaxation."]}, "run_times": {"relaxation_and_ground_state": ["The learned potential PET-MAD, first guess at the structure, which DFT may not use (8 atoms): 13 s on 4 vCPUs (AMD EPYC).", "r²SCAN+rVV10 single point, 3 runs (8 atoms): from 11 s (150 k-points, light settings) to 13 s (48 k-points, spin-polarised) on 4 vCPUs (AMD EPYC), summing to 35 s.", "r²SCAN+rVV10 single point, 9 runs: from 6 s (8 atoms, 150 k-points, spin-polarised, light settings) to 20 s (16 atoms, 80 k-points, spin-polarised, light settings) on 16 vCPUs (AMD EPYC), summing to 1.7 min.", "r²SCAN+rVV10 relaxation, 2 runs (8 atoms, 200 k-points, spin-polarised, 6 steps): 19 s each on 16 vCPUs (AMD EPYC).", "r²SCAN+rVV10 single point with band energies (8 atoms, 240 k-points, bands at 324 k-points): 10 s on 16 vCPUs (AMD EPYC).", "r²SCAN+rVV10 single point with density of states (8 atoms, 96 k-points, 768-point k-mesh for the density of states): 7 s on 16 vCPUs (AMD EPYC).", "r²SCAN+rVV10+SOC single point with density of states (8 atoms, 96 k-points, 768-point k-mesh for the density of states): 25 s on 16 vCPUs (AMD EPYC).", "Together these used 52 vCPU-minutes."]}}